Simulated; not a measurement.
{"molecule": "Zr(SMe)4", "what": "The cross section and rate for the ionisation of tetrakis(methanethiolato)zirconium by electrons, with its polarisability, in the gas", "formula": "C4H12S4Zr", "ligands": {"SMe": "methanethiolato"}, "about": "Each species is calculated as one molecule in vacuum, in its lowest form found. Molecules are chosen to fill series, and some have never been made.", "series": ["The ions of M(SMe)4, in the gas", "The ions of ZrX4, in the gas", "The ions of ZrCl₄₋ₙ(SMe)ₙ, in the gas", "The ions of Zr(NMe2)₄₋ₙ(SMe)ₙ, in the gas", "The ions of Zr(OMe)₄₋ₙ(SMe)ₙ, in the gas"], "method": {"structure": "The lowest form found of the neutral, a singlet, from starts that the learned potential OrbMol-v2 proposed. It was relaxed in ωB97X-D3(BJ), in PySCF.", "cross_section": "The binary-encounter-Bethe (BEB) model of Kim and Rudd (Phys. Rev. A 50, 3954), a formula with no fitted constant, on the binding and kinetic energies of Hartree–Fock orbitals from PySCF 2.15.1. Those are in def2-TZVP. The level with the largest share (96%) of the orbital that ωB97X-D3(BJ)'s ion lacks is moved to ωB97M-V's vertical ionisation energy, as is any that lies above that, and the others keep Hartree–Fock's energies, which are often too deep. The rates depend strongly on those levels, so they're rougher than the peak. It's the total over all the ions that a collision gives, but leaves out excitation followed by autoionisation. Orbitals of like energies are listed together. Atoms beyond Ne have that basis uncontracted, and SBKJC core potentials, after Huo and Kim (Chem. Phys. Lett. 319, 576). Ionisation from those cores is left out.", "on_G₀W₀'s_levels": "The same sum, on ωB97X-D3(BJ)'s orbitals in that basis, with their binding energies from PySCF's G₀W₀ (density-fitted, by analytic continuation), and with no level moved. Each estimates a band of the photoelectron spectrum, without spin–orbit coupling, though beyond about 20 eV a real band often breaks up into satellites. Levels that DFT puts deeper than 40 eV only keep DFT's energies, and are marked so. A level's make-up is Löwdin's, in the free atoms' orbitals.", "dipole_and_polarisability": "ωB97M-V without its VV10 term, in PySCF, with all electrons in x2c-TZVPPall and diffuse functions. The polarisability is the electronic part alone, from the dipole in small static fields."}, "checks_against_measurements": ["On 1 measured peak cross section of a transition metal's compound, BEB on Hartree–Fock's levels is off by 0.30 Å² (2.0%), but that is too few to judge. BEB on G₀W₀'s levels is off by 9.7%.", "The rates, and the cross sections away from the peak, aren't checked.", "On 23 measured first photoelectron bands of transition metals' compounds (mostly closed shells), G₀W₀ is off by a mean of 0.25 eV (2.6%) and at most 0.7 eV, which passes the limit of 5% that was set beforehand. Their deeper levels aren't checked.", "On 16 measured polarisabilities (of hydrides, halides, three metallocenes and OsO4), ωB97M-V is off by a mean of 0.31 Å³ (3.6%), which passes the limit of 6% that was set beforehand, as do its trends. It had no case like this one, so this counts as unchecked."], "vertical_ionisation_energy_eV": {"ωB97M-V": 8.83, "PBE0-D3(BJ)": 8.39, "r²SCAN-D4": 8.12, "B2GP-PLYP-D3(BJ)": 8.62}, "Hartree–Fock_orbitals_[binding_eV,kinetic_eV,electrons]": [[9.6, 20.1, 4, "moved to the ionisation energy"], [10.1, 21.1, 4], [10.8, 22.7, 2], [11.0, 23.6, 4], [11.4, 22.3, 2], [13.5, 24.9, 6], [13.7, 24.6, 2], [16.3, 25.1, 14], [16.8, 23.4, 2], [23.0, 22.3, 8], [28.1, 25.2, 8], [42.5, 40.5, 6], [69.9, 27.7, 2], [306.8, 436.0, 8]], "BEB_cross_section_Å²": {"10 eV": 0.55, "12 eV": 2.59, "15 eV": 6.55, "20 eV": 13.4, "30 eV": 22.6, "50 eV": 29.4, "70 eV": 30.2, "100 eV": 28.7, "200 eV": 22.0, "500 eV": 12.5, "1000 eV": 7.5}, "its_peak": {"eV": 66, "Å²": 30.3}, "BEB_rate_coefficient_for_Maxwellian_electrons_m³_per_s": {"kT = 2 eV": {"value": 1.3e-15, "with_the_methods'_highest_and_lowest_ionisation_energies": [1.3e-15, 1.7e-15]}, "kT = 3 eV": {"value": 8.9e-15, "with_the_methods'_highest_and_lowest_ionisation_energies": [8.9e-15, 1.1e-14]}, "kT = 5 eV": {"value": 5.1e-14, "with_the_methods'_highest_and_lowest_ionisation_energies": [5.1e-14, 5.6e-14]}, "kT = 10 eV": {"value": 2.4e-13, "with_the_methods'_highest_and_lowest_ionisation_energies": [2.4e-13, 2.5e-13]}}, "on_G₀W₀'s_levels": {"G₀W₀_levels_[binding_eV,kinetic_eV,electrons,make-up]": [[8.9, 20.7, 4, "90% S 3p"], [9.4, 22.2, 4, "76% S 3p"], [10.1, 23.9, 6, "74% S 3p"], [10.4, 22.9, 2, "67% S 3p, 24% Zr 4d"], [12.6, 25.3, 8, "46% S 3p, 32% C 2p"], [15.1, 25.3, 14, "57% C 2p, 32% H 1s"], [15.4, 23.4, 2, "52% C 2p, 28% H 1s"], [19.8, 23.4, 8, "43% S 3s"], [24.0, 25.2, 8, "37% C 2s, 29% S 3s"], [36.9, 40.3, 6, "97% Zr 4p"], [61.3, 27.8, 2, "97% Zr 4s", "DFT's"], [280.7, 435.6, 8, "99% C 1s", "DFT's"]], "BEB_cross_section_Å²": {"10 eV": 0.705, "12 eV": 3.51, "15 eV": 8.15, "20 eV": 16.2, "30 eV": 26.7, "50 eV": 33.7, "70 eV": 34.3, "100 eV": 32.3, "200 eV": 24.5, "500 eV": 13.8, "1000 eV": 8.26}, "its_peak": {"eV": 64, "Å²": 34.4}, "BEB_rate_coefficient_for_Maxwellian_electrons_m³_per_s": {"kT = 2 eV": 1.6e-15, "kT = 3 eV": 1.1e-14, "kT = 5 eV": 6.2e-14, "kT = 10 eV": 2.8e-13}, "agreement": "Its first level, at 8.95 eV, is 1% above ωB97M-V's vertical ionisation energy without its spin–orbit shift. Its peak is 14% above that on Hartree–Fock's levels, and its rate at kT = 3 eV is 26% above theirs."}, "in_ωB97M-V": {"dipole_moment_D": 0.04, "mean_polarisability_Å³": 26.8}, "atoms_in_ωB97X-D3(BJ)_Å": "Zr 0.000 0.000 0.000; C -0.626 2.432 1.569; S 1.040 1.740 1.292; H -0.634 3.482 1.249; H -1.418 1.917 0.995; H -0.888 2.361 2.632; C -0.246 -1.607 2.494; S -1.594 -1.216 1.328; H -0.205 -2.694 2.637; H 0.751 -1.292 2.135; H -0.426 -1.107 3.455; C 2.469 -0.135 -1.662; S 1.709 -1.518 -0.745; H 2.389 -0.315 -2.741; H 3.524 -0.054 -1.370; H 2.000 0.842 -1.449; C -1.596 -0.688 -2.403; S -1.135 0.995 -1.872; H -1.317 -1.473 -1.675; H -2.686 -0.739 -2.523; H -1.101 -0.928 -3.353", "run_times": ["ωB97X-D3(BJ) relaxations of a neutral species, with its vibrations, and its single points in four functionals and with spin–orbit coupling, and its ions at that structure, its Hartree–Fock orbitals and its dipole in small fields, in PySCF (21 atoms): 2,021 s on 16 vCPUs (AMD EPYC).", "ωB97X-D3(BJ) single points of a neutral and its cation, with the neutral's Hartree–Fock orbitals and G0W0 levels, in PySCF (21 atoms): 428 s on 16 vCPUs (Intel Xeon)."]}